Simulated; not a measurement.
{"formula": "LiCdNp2O8", "space_group": "C2/m", "property": "magnetic ground state among collinear orders", "method": {"name": "r²SCAN", "program": "dft", "known_error": "On compounds of Ce, Yb and the actinides in our tests, it told rightly whether a magnet has a net moment or is an antiferromagnet in 29 of 41, and gave moments to 30 of 43 that have no magnetic order."}, "notes": ["The moments are spins alone, and a site's is that within a sphere whose radius is about 0.4 of its atom's shortest bond.", "A label such as O1 counts that element's sites, in the structure's order.", "The values with spin–orbit coupling rest on a further run, with no atom moved and the spins started along c. All the others leave it out.", "The polarisation is averaged over about 0.1 eV.", "A partly filled 5f shell has several states in r²SCAN, and a calculation can end in one that is up to 0.1 eV per atom above the lowest, with another gap and another ranking of the magnetic orders.", "The moments on neptunium are the spins alone, without the orbital moment, which opposes the spin and is usually as large or larger. The real moments on neptunium, and their order, may be quite different, or they may vanish.", "r²SCAN can give a metal moments that are too large, or that the real one lacks, and can choose the wrong order."], "caution": "Some of these results are doubtful; see the notes after them.", "values": {"magnetic_order": "ferromagnetic", "kind_of_order_is_decided_in_this_method": false, "net_moment_μB_per_formula_unit": 1.0, "magnetisation_T": 0.073, "site_moments_μB": {"Np": 0.46, "O1": -0.04}, "spin_polarisation_at_fermi_level_percent": 100, "whole_band_gap_of_the_insulating_spin_eV": 1.76, "with_spin_orbit": {"sizes_of_spin_moments_μB": {"Np": 0.38}, "net_spin_moment_μB_per_formula_unit": 0.85}, "without_it_on_the_same_k_points": {"sizes_of_spin_moments_μB": {"Np": 0.46}, "net_spin_moment_μB_per_formula_unit": 1.0}, "list_of_orders": [{"order": "spins opposed in none of the Np–Np pairs at 3.41 Å, none at 3.54 Å and all at 4.80 Å", "energy_meV_per_magnetic_atom": 0.0}, {"order": "parallel spins", "energy_meV_per_magnetic_atom": 0}, {"order": "spins opposed in none of the Np–Np pairs at 3.41 Å, none at 3.54 Å and half at 4.80 Å", "energy_meV_per_magnetic_atom": 0.0}, {"order": "spins opposed in none of the Np–Np pairs at 3.41 Å, all at 3.54 Å and half at 4.80 Å", "energy_meV_per_magnetic_atom": 2.7}, {"order": "spins opposed in all of the Np–Np pairs at 3.41 Å, none at 3.54 Å and none at 4.80 Å", "energy_meV_per_magnetic_atom": 10.4}]}, "structure": {"cell": {"a": 6.919, "b": 6.651, "c": 6.955, "beta": 92.33}, "sites": [["Li", "2a", 0, 0, 0], ["Cd", "2c", 0, 0, 0.5], ["Np", "4i", 0.4987, 0, 0.2453], ["O", "4i", 0.3166, 0, 0.0123], ["O", "4i", 0.3183, 0, 0.5114], ["O", "8j", -0.0003, 0.2189, 0.757]], "relaxed_in": "r²SCAN", "starting_structure": "a calculated one from the Alexandria database"}, "ground_state": {"method": "r²SCAN", "program": "dft", "energy_above_hull_meV_per_atom": 51}, "notes_on_the_results": {"notes": ["By their coarse meshes of k-points, the list's energies can be several meV off.", "The magnetic order is undecided, since the lowest states are too close to rank with confidence. One of them has opposed spins and no net moment, and the values are for another.", "This is the lowest state found from 13 collinear starts. The list's distances and energies, per Np, are from rougher runs with fewer k-points, on the structure relaxed from parallel spins. With the full k-points, and relaxed only where that promised a gain, the best other state lies 0.2 meV per Np higher. The list leaves out further states, from +2.8 up.", "The ground state's Fermi level lies about 0.2 eV above a gap of about 0.6 eV, with 1 electron between them for every 12 atoms, and about 0.1 eV below a gap of about 0.8 eV, with 1 hole between them for every 12 atoms. It is a half-metal, with its gap in the minority spin. r²SCAN puts the filled 5f levels of neptunium too high and the empty ones too low, which can close a gap, and then makes its magnetic order and spin polarisation unreliable. Such salts are usually insulators, so the real crystal may well have a gap."]}}